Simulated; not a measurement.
{"formula": "B6As", "space_group": "R-3m", "property": "point defect", "of": {"defect": "C on As's site"}, "method": {"name": "r²SCAN supercell at one k-point, searched from several starting structures in PBEsol, corrected for its size, and set against HSE06's band edges", "program": "VASP 6.6.1, with our DFT code for the band edges and the permittivity, and pydefect 0.10.1 for the correction", "known_error": "Twenty-four acceptors' levels were 0.26 eV from measured ones on average, and mostly too deep; formation energies were 0.5 eV off for Schottky and Frenkel pairs, nearly all in halides, and a like calculation of neutral oxygen vacancies was 0.8 eV off."}, "notes": ["Charges from +1 to −1 were calculated, in a supercell of 112 atoms whose images lie 10.6 Å apart. There, at one mean-value k-point, away from Γ, VASP relaxed six defect structures with PBEsol, and then, with r²SCAN, the best at each charge that the defect held. A relaxation stops, often at its first step in the second functional, once it is predicted to gain under 4 meV more in the first or 8 meV in the second, and that gain is counted. One that runs out of steps may have up to 50 meV left. The size correction (after Kumagai and Oba) uses a static permittivity of 7.5 to 8.2 by axis.", "The remaining notes are on the crystal's structure and ground state.", "The gap in r²SCAN is typically 20 to 30% too narrow, by our tests."], "caution": "Some of these results are doubtful; see the notes after them.", "values": {"host_band_gap_eV": 3.4, "stable_charges": [0, -1], "transition_levels": [{"charges": "0/-1", "above_valence_band_eV": 0.14, "below_conduction_band_eV": 3.26, "kind": "shallow acceptor"}], "formation_energy_with_fermi_level_at_valence_band_top_eV": {"0": 2.61, "-1": 2.75}, "formation_energy_with_fermi_level_in_mid_gap_eV": 1.05, "growth_for_these_energies": {"favours_the_defect": "most", "chemical_potentials_from_elements_at_0_K_eV": {"C": -0.55, "As": -1.34}, "in_equilibrium_with": ["solid B₄C from the Materials Project", "solid B₁₃C₂ from the Materials Project"]}}, "structure": {"cell": {"a": 6.132, "c": 11.896}, "sites": [["B", "18h", 0.1033, 0.8967, 0.3816], ["B", "18h", 0.1503, 0.8497, 0.5279], ["As", "6c", 0, 0, 0.1004]], "relaxed_in": "r²SCAN", "starting_structure": "a calculated one from the Materials Project"}, "ground_state": {"method": "r²SCAN", "program": "our DFT code", "energy_above_hull_meV_per_atom": 0, "magnetic_order": "none"}, "notes_on_the_results": {"notes": ["Aligned by the mean electrostatic potential, HSE06's valence-band top lies 0.34 eV below r²SCAN's, and its conduction-band bottom 0.18 eV above r²SCAN's, whose gap is 2.88 eV with the supercell's settings. Unless it is said below, a deep level stays put while those edges move, so its depth changes by that edge's shift.", "The level (0/−1) is shallow: no deeper state of its hole was found by a search that began in PBEsol, and a hydrogen-like model with a calculated band mass of 0.6 free-electron masses binds it by roughly 0.14 eV.", "At a charge of −1, it has 3 B at 1.74 Å and 1 As at 2.14 Å, where As had 3 B at 2.00 Å and 1 As at 2.39 Å.", "With the Fermi level less than 0.66 eV below the conduction-band bottom its energy is below zero, so it would form until it had pushed the Fermi level back.", "Only the nearest neighbours are listed, so longer bonds may be left out. HSE06 often makes so wide a gap too narrow, by a few tenths of an eV or, in the widest, by over 2 eV, so levels may lie further from one edge or both than is given, and one just inside the true gap may be missed. The edges' error also passes into the formation energies of charged states, and of those with a shallow or localised carrier."]}, "run_times": {"this_property": ["Our DFT code, r²SCAN single point (14 atoms, 80 k-points): 4 s on 4 vCPUs (AMD EPYC 9R14).", "Our DFT code, HSE06 single point with band energies (14 atoms, 80 k-points, bands at 5 k-points): 41 s on 16 vCPUs (AMD EPYC).", "Our DFT code, r²SCAN single point with band energies (14 atoms, 175 k-points, bands at 4 k-points): 8 s on 4 vCPUs (AMD EPYC).", "Our DFT code, r²SCAN DFPT Γ-point phonons, permittivity and Born charges with their ground state (14 atoms, 5×5×5 k-mesh, further k-points of its own for the field's response): 18 s on 16 vCPUs (AMD EPYC).", "pydefect, finite-size charge corrections, 5 runs: 2 s each on 4 vCPUs, summing to 10 s.", "Its runs, timed or not, include those on the perfect crystal, and any on an element, but not those behind its hull of competing phases."]}}